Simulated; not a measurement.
{"formula": "C", "space_group": "Fd-3m", "property": "an insulator's gap by self-consistent GW, with excitons in the screening", "method": {"name": "QSGW with the vertex, starting from the crystal as relaxed in r²SCAN", "program": "VASP 6.6.1; our DFT code", "as_run": ["QSGW with the vertex, by VASP on top of our DFT code's G₀W₀, on the structure that r²SCAN relaxed in our DFT code, without spin–orbit coupling or phonons. Starting from HSE06, the levels and orbitals are iterated in both G and the screening, first plainly and then with the attraction between electrons and holes in the screening."], "by_quantity": ["band gap, least direct gap: QSGW with the vertex"], "in_general": "Quasiparticle self-consistent GW, with a vertex that adds the attraction between electrons and holes to its screening, and so removes most of plain QSGW's excess. A like method missed measured gaps by 0.3 eV on average over 101 crystals (Großmann and colleagues, 2025). Spin–orbit coupling and phonons, which both narrow gaps, are left out. Our DFT code calculates the first step and VASP the further cycles. Our own scripts extrapolate the first step in plane waves and k-points, add the cycles' change, corrected for their coarse mesh, and interpolate onto denser bands."}, "notes": ["QSGW with the vertex, by VASP on top of our DFT code's G₀W₀, on the structure that r²SCAN relaxed in our DFT code, without spin–orbit coupling or phonons. Starting from HSE06, the levels and orbitals are iterated in both G and the screening, first plainly and then with the attraction between electrons and holes in the screening.", "The attraction between electrons and holes makes the electrons screen more strongly, and that is what narrows the gap."], "caution": "Some of these results are doubtful; see the notes after them.", "structure": {"origin_choice": 2, "cell": {"a": 3.56}, "sites": [["C", "8a", 0.125, 0.125, 0.125]], "relaxed_in": "r²SCAN", "starting_structure": "a measured one from the Crystallography Open Database"}, "values": {"band_gap_by_QSGW_with_the_vertex_in_eV": 5.89, "least_direct_gap_by_QSGW_with_the_vertex_in_eV": 7.65}, "notes_on_the_results": {"notes": ["Band gap by QSGW with the vertex: 5.89 eV, indirect, from Γ to a point near k = (0.75, 0, 0). The least direct gap is 7.65 eV, at Γ. Here k is in the reciprocal axes of the conventional cell.", "Between the two edge states HSE06 gives a gap of 5.30 eV, one step of GW from it gives 6.01, QSGW gives 6.23 and QSGW with the vertex gives 5.89."], "on_the_method": {"caveats": ["The vertex's step is from 125 k-points, with 4 filled bands and 17 empty ones. The numerical error is about ±0.12 eV, its largest part from the cycles' basis."], "uncertainty_of_the_calculation": {"band gap": "0.12 eV"}}}, "run_times": {"this_calculation": ["Our DFT code, G₀W₀@HSE06 quasiparticle energies with their ground state, 2 runs (2 atoms, 30 bands, 100 eV screening cutoff): 15 s (8×8×8 k-mesh) and 30 s (6×6×6 k-mesh) on 4 vCPUs (Intel Xeon).", "Our DFT code, G₀W₀@r²SCAN quasiparticle energies with their ground state, 4 runs (2 atoms, 3×3×3 k-mesh): from 1 s (30 bands, 100 eV screening cutoff) to 11 s (381 bands, 600 eV screening cutoff) on 4 vCPUs (Intel Xeon), summing to 23 s.", "Our DFT code, r²SCAN single point with band energies, 2 runs (2 atoms, 9×9×9 k-mesh): 1 s (bands at 12 k-points) and 1 s (bands at 9 k-points) on 4 vCPUs (Intel Xeon)."]}}